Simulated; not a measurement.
{"formula": "SiO2", "space_group": "Cc", "property": "point defect", "of": {"defect": "interstitial Li"}, "method": {"name": "r²SCAN supercell at one k-point, searched from several starting structures in PBEsol, corrected for its size, and set against HSE06's band edges", "program": "VASP 6.6.1, with our DFT code for the band edges and the permittivity, and pydefect 0.10.1 for the correction"}, "notes": ["Charges from +1 to −1 were calculated, in a supercell of 48 atoms whose images lie 9.6 Å apart. There, at one mean-value k-point, away from Γ, VASP relaxed nine defect structures with PBEsol, and then, with r²SCAN, the best at each charge that the defect held. A relaxation stops, often at its first step in the second functional, once it is predicted to gain under 4 meV more in the first or 8 meV in the second, and that gain is counted. One that runs out of steps may have up to 50 meV left. The size correction (after Kumagai and Oba) uses a static permittivity of 3.7 to 3.9 by axis.", "O₂ is taken as no richer than at 1000 K and 1 bar, and all else is at 0 K.", "Only its likeliest places were calculated, so a lower one may have been missed. Only the nearest neighbours are listed, so longer bonds may be left out. HSE06 often makes so wide a gap too narrow, by a few tenths of an eV or, in the widest, by over 2 eV, so levels may lie further from one edge or both than is given, and one just inside the true gap may be missed. The edges' error also passes into the formation energies of charged states, and of those with a shallow or localised carrier.", "The remaining notes are on the crystal's structure and ground state.", "The gap in r²SCAN is typically 20 to 30% too narrow, by our tests."], "caution": "Some of these results are doubtful; see the notes after them.", "values": {"host_band_gap_eV": 7.5, "stable_charges": null, "transition_levels": [{"charges": "+1/0", "above_valence_band_eV": null, "below_conduction_band_eV": null}], "formation_energy_with_fermi_level_at_valence_band_top_eV": {"+1": null, "0": 3.26}, "formation_energy_with_fermi_level_in_mid_gap_eV": null, "growth_for_these_energies": {"favours_the_defect": "most", "chemical_potentials_from_elements_at_0_K_eV": {"Li": -1.46}, "in_equilibrium_with": ["elemental Si", "solid Li₂Si₃O₇ from the Materials Project"]}, "unpaired_electrons": {"+1": 0, "0": 1}}, "structure": {"cell": {"a": 5.053, "b": 8.613, "c": 8.282, "beta": 91.94}, "sites": [["Si", "4a", 0, 0.1262, 0], ["Si", "4a", 0.0026, 0.2096, 0.6257], ["O", "4a", 0.2995, 0.1562, 0.0661], ["O", "4a", 0.301, 0.2705, 0.6041], ["O", "4a", 0.4402, 0.4433, 0.0183], ["O", "4a", 0.4624, 0.328, 0.313]], "relaxed_in": "r²SCAN", "starting_structure": "a calculated one from the Materials Project"}, "ground_state": {"method": "r²SCAN", "program": "our DFT code", "energy_above_hull_meV_per_atom": 8, "magnetic_order": "none"}, "notes_on_the_results": {"notes": ["Aligned by the mean electrostatic potential, HSE06's valence-band top lies 0.88 eV below r²SCAN's, and its conduction-band bottom 0.27 eV above r²SCAN's, whose gap is 6.35 eV with the supercell's settings. Unless it is said below, a deep level stays put while those edges move, so its depth changes by that edge's shift.", "At a charge of 0 the electron has a wide orbital made of the band's own states, so that electron's energy is counted from the conduction-band bottom, and moves with it from r²SCAN to HSE06.", "At a charge of +1, it has 3 O at 2.00 Å. At a charge of 0, with one unpaired electron, it has 5 O at 2.03 to 2.40 Å.", "From its element at 0 K, whatever else that would form, it costs 1.46 eV less.", "The following capture's numbers are only for information, and aren't settled, since the energy of one of its two charges isn't. At a charge of 0 the defect can capture a hole from the valence-band top, which frees 7.07 eV. Its luminescence isn't settled, since with the atoms held the charge of +1 came out below its relaxed state, so these numbers are only for information. The relaxation is −0.09 eV within the cell, and 0.20 eV with the correction for its size, which would put the emission's peak at 6.87 eV.", "Not every starting structure settled in the search for a distortion that traps an electron at a charge of +1, so a lower state at a charge of 0 may have been missed.", "At a charge of +1 the search missed a lower structure, that of the next charge, so its energy and levels aren't settled. That charge may be the lowest in mid-gap, so the energy there isn't settled.", "These numbers aren't settled, and are only for information. The charges that came out stable are +1 and 0. With the Fermi level at the valence-band top, the formation energy came out at −3.81 eV at a charge of +1. Counted from the valence-band top, the runs put the level (+1/0) at 7.07 eV. In mid-gap the formation energy came out at −0.06 eV.", "With the Fermi level at the valence-band top, the formation energy is 11.27 eV at a charge of −1. By these runs that charge is never stable, and in a larger cell the defect may not keep it.", "The remaining notes are on the crystal's structure and ground state.", "The crystal lies 8 meV per atom above another structure of this formula, a measured one (COD 9005017) in space group P3_221."], "on_the_method": {"known_error": "This sort of defect wasn't checked systematically, but donors' levels deeper than 0.1 eV were 0.4 eV from measured ones on average, and anion vacancies' 0.6 eV; formation energies were 0.5 eV off for Schottky and Frenkel pairs, nearly all in halides, and a like calculation of neutral oxygen vacancies was 0.8 eV off."}}, "run_times": {"this_property": ["Our DFT code, r²SCAN single point (12 atoms, 48 k-points): 7 s on 4 vCPUs (AMD EPYC).", "Our DFT code, HSE06 single point with band energies (12 atoms, 30 k-points, bands at 1 k-point): 33 s on 16 vCPUs (AMD EPYC).", "Our DFT code, r²SCAN single point with band energies (12 atoms, 108 k-points, bands at 4 k-points): 13 s on 4 vCPUs (AMD EPYC).", "Our DFT code, r²SCAN DFPT Γ-point phonons, permittivity and Born charges with their ground state (12 atoms, 48 k-points, further k-points of its own for the field's response): 19 s on 16 vCPUs (AMD EPYC).", "pydefect, finite-size charge corrections, 15 runs: 2 to 3 s each on 4 vCPUs, summing to 32 s.", "Its runs, timed or not, include those on the perfect crystal, and any on an element, but not those behind its hull of competing phases."]}}